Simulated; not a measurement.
{"material": "amorphous Si₆₂B₂₈Ca₁₀ oxynitride with 58% N", "family": "silicate glasses and oxynitrides", "design": {"base": "Si", "second": "Ca", "second_percent": 10, "third": "B", "third_percent": 28, "fourth": null, "fourth_percent": 0, "nitrogen": 58}, "nominal_atomic_percent": {"B": 11.84, "Ca": 4.23, "N": 33.47, "O": 24.24, "Si": 26.22}, "method": "One cell of this glass, which learned potentials quenched from the melt and DFT then relaxed. One cell's values scatter about the glass's. Springs kept the hot anions from pairing. So fast a quench leaves more disorder than a real glass has, and the composition may really crystallise or unmix. VASP then calculated the cells in r²SCAN+rVV10 at one k-point, without spin. A cell counts as relaxed if no force is over 0.15 eV/Å. A learned potential proposes how the ions follow a strain or a field, and directions in which it slides are pinned. That can leave one cell's modulus a fifth too high. The moduli are Voigt's averages, an upper bound. Neighbours are counted within 1.32 times the cation's usual distance to its three nearest anions, and their means are over the cations. The mean bond length averages each kind of bond's median. The formation energy is from the elements' crystals and molecules, whose runs had their own cutoff and k-meshes, with no correction. The electrons' responses are plain r²SCAN's. The spectrum is of independent electrons on a finer mesh, with the empty bands raised by HSE06's shift. Tauc's line is fitted where α is 30,000 to 200,000 per cm, and no gap is given where it ends well below the cells' lowest transitions. The index is at 633 nm, from ε∞ in a finite field, with that spectrum's dispersion.", "check_against_measurements": {"summary": "Against measurements on dense films and bulk glasses of oxides and oxynitrides, this method's mean error, and its root-mean-square error in a change, were: density 1% low and 5% (45 cases); Young's modulus 18% low and 21% (29 cases); index 1% high and 3% (34 cases); dielectric constant κ 3% low and 37% (76 cases); Tauc gap 13% low and 23% (31 cases, and 1 with no value). Over amorphous materials of all sorts, they were 1% high and 2% for 50 bond lengths, and 1% high and 13% for 53 coordination numbers. No formation energy or thermal conductivity was compared.", "properties": {"density": {"bar": "met", "least_change_taken_as_resolved": "12%"}, "Young's modulus": {"bar": "missed, with an error in a change of 21% (23% among films), against a bar of 11% and 64% for predicting no change", "least_change_taken_as_resolved": "26%"}, "refractive index": {"bar": "missed, with an error in a change of 4.1% among films, against a bar of 3.5% and 19% for predicting no change", "least_change_taken_as_resolved": "7%"}, "dielectric constant κ": {"bar": "missed, with an error in a change of 37% (45% among films), against a bar of 15% and 90% for predicting no change", "least_change_taken_as_resolved": "57%"}, "Tauc gap": {"bar": "missed, with an error in a change of 23%, against a bar of 9% and 39% for predicting no change", "least_change_taken_as_resolved": "26%"}, "mean bond length": {"bar": "missed, with an error in a change of 2.7% among films, against a bar of 2% and 22% for predicting no change", "least_change_taken_as_resolved": "4%"}, "mean coordination number": {"bar": "missed, with an error in a change of 13% (15% among films), against a bar of 10% and 69% for predicting no change", "least_change_taken_as_resolved": "17%"}}}, "caution": "Some of these results are doubtful; see the notes after them.", "atoms_in_the_cell": {"B": 12, "Ca": 4, "N": 34, "O": 25, "Si": 27}, "density_g_per_cm3": 2.675, "youngs_modulus_gpa": 144.07, "mean_coordination": 4.0, "mean_bond_length_angstrom": 1.782, "formation_energy_ev_per_atom": -1.778, "static_dielectric_constant": 7.268, "refractive_index": 1.815, "tauc_gap_ev": 4.78, "bulk_modulus_gpa": 93.673, "shear_modulus_gpa": 57.922, "electronic_dielectric_constant": 3.216, "hse06_gap_between_levels_at_gamma_ev": 4.462, "failures": [], "structure_from_the_learned_potential": {"cubic_cell_side_angstrom": 10.617, "positions_angstrom": {"B": [[9.828, 3.55, 2.955], [3.83, 7.954, 9.69], [6.404, 0.949, 2.346], [1.699, 8.306, 8.325], [0.71, 3.805, 9.691], [9.901, 4.725, 0.785], [3.18, 9.083, 5.617], [10.533, 1.577, 8.654], [0.743, 8.504, 6.231], [3.709, 1.817, 7.997], [3.464, 9.964, 8.113], [2.116, 6.984, 4.649]], "Ca": [[10.551, 7.661, 0.561], [6.31, 0.023, 5.458], [4.012, 1.252, 0.269], [6.973, 7.792, 8.951]], "N": [[5.633, 6.8, 4.512], [7.468, 3.637, 9.487], [9.114, 5.849, 0.714], [10.32, 0.963, 3.646], [2.837, 1.544, 3.403], [10.26, 8.548, 2.836], [8.152, 9.441, 7.111], [10.52, 2.235, 7.324], [0.631, 3.555, 3.425], [3.838, 0.571, 8.664], [4.029, 9.375, 4.366], [5.395, 2.05, 2.249], [4.973, 8.598, 10.228], [4.929, 4.05, 0.214], [2.954, 8.729, 8.835], [10.177, 7.556, 6.438], [8.649, 6.069, 8.286], [4.572, 3.043, 8.167], [8.621, 1.216, 0.393], [3.33, 6.618, 3.989], [3.582, 6.459, 9.862], [1.086, 6.983, 8.656], [9.605, 3.479, 1.53], [0.094, 2.476, 9.775], [7.974, 3.703, 6.792], [4.499, 4.115, 3.279], [6.218, 10.487, 1.298], [8.763, 3.338, 3.953], [1.532, 4.207, 8.601], [7.714, 6.946, 2.636], [2.026, 8.171, 5.487], [5.836, 5.282, 8.434], [7.983, 8.504, 4.52], [7.471, 0.801, 3.238]], "O": [[2.538, 1.992, 7.295], [3.706, 10.126, 1.715], [4.855, 4.592, 5.78], [6.417, 6.337, 0.208], [10.161, 4.633, 5.749], [8.424, 9.037, 1.282], [8.12, 1.419, 8.221], [1.088, 9.168, 7.453], [3.312, 5.605, 7.423], [6.892, 4.524, 1.986], [6.11, 1.731, 9.962], [10.21, 0.253, 8.864], [7.902, 5.747, 5.119], [0.902, 1.568, 1.459], [9.599, 8.356, 9.099], [7.713, 9.895, 9.639], [1.084, 6.108, 4.474], [1.882, 3.856, 5.814], [8.431, 1.313, 5.658], [1.679, 9.887, 3.308], [5.07, 8.059, 2.25], [5.021, 1.735, 5.001], [0.514, 4.732, 0.073], [10.455, 9.594, 5.351], [3.67, 9.735, 6.704]], "Si": [[7.269, 6.929, 4.26], [3.16, 10.437, 3.248], [7.573, 5.863, 1.35], [0.845, 4.564, 4.799], [7.764, 10.335, 0.609], [5.723, 3.287, 9.453], [9.984, 7.031, 8.046], [4.51, 7.831, 3.741], [2.322, 5.779, 8.711], [10.116, 2.064, 0.721], [8.7, 1.583, 4.035], [0.131, 9.868, 3.706], [8.978, 9.816, 8.532], [4.544, 5.424, 4.408], [5.046, 9.231, 1.13], [7.734, 1.976, 9.721], [5.097, 5.645, 10.108], [9.038, 8.725, 5.886], [8.628, 4.36, 5.347], [1.121, 1.908, 3.089], [1.415, 3.131, 7.207], [4.599, 4.602, 7.359], [7.674, 4.755, 8.195], [8.621, 8.375, 2.819], [5.485, 3.741, 1.885], [8.816, 2.215, 6.967], [4.403, 2.386, 3.711]]}}, "structure_relaxed_by_dft": {"cubic_cell_side_angstrom": 10.611, "positions_angstrom": {"B": [[9.815, 3.556, 2.952], [3.818, 7.95, 9.696], [6.405, 0.933, 2.352], [1.691, 8.306, 8.323], [0.713, 3.801, 9.678], [9.907, 4.717, 0.783], [3.173, 9.073, 5.62], [10.529, 1.57, 8.646], [0.743, 8.501, 6.231], [3.723, 1.81, 7.975], [3.465, 9.951, 8.12], [2.094, 6.993, 4.636]], "Ca": [[10.53, 7.665, 0.552], [6.316, 0.036, 5.502], [4.064, 1.216, 0.253], [6.982, 7.782, 8.96]], "N": [[5.629, 6.801, 4.514], [7.485, 3.629, 9.485], [9.117, 5.845, 0.734], [10.309, 0.986, 3.635], [2.839, 1.558, 3.416], [10.249, 8.575, 2.814], [8.131, 9.434, 7.103], [10.517, 2.227, 7.316], [0.624, 3.562, 3.422], [3.868, 0.568, 8.64], [4.02, 9.372, 4.365], [5.405, 2.046, 2.259], [4.966, 8.593, 10.226], [4.929, 4.05, 0.22], [2.937, 8.732, 8.852], [10.166, 7.567, 6.435], [8.631, 6.071, 8.283], [4.58, 3.041, 8.153], [8.627, 1.201, 0.395], [3.321, 6.622, 4.001], [3.575, 6.45, 9.858], [1.081, 6.976, 8.64], [9.614, 3.474, 1.523], [0.093, 2.475, 9.764], [7.967, 3.693, 6.788], [4.495, 4.117, 3.277], [6.21, 10.47, 1.297], [8.749, 3.34, 3.947], [1.542, 4.194, 8.588], [7.704, 6.947, 2.639], [2.009, 8.175, 5.474], [5.836, 5.259, 8.448], [7.982, 8.501, 4.514], [7.469, 0.761, 3.246]], "O": [[2.55, 1.979, 7.269], [3.703, 10.122, 1.726], [4.865, 4.59, 5.774], [6.42, 6.333, 0.212], [10.15, 4.627, 5.743], [8.405, 9.002, 1.256], [8.113, 1.411, 8.214], [1.093, 9.173, 7.445], [3.314, 5.612, 7.413], [6.892, 4.512, 1.993], [6.109, 1.734, 9.961], [10.201, 0.245, 8.858], [7.893, 5.751, 5.129], [0.913, 1.548, 1.458], [9.575, 8.35, 9.094], [7.691, 9.9, 9.624], [1.064, 6.112, 4.469], [1.887, 3.867, 5.809], [8.416, 1.307, 5.653], [1.674, 9.908, 3.334], [5.056, 8.039, 2.244], [5.043, 1.736, 4.999], [0.522, 4.738, 0.056], [10.425, 9.611, 5.337], [3.679, 9.705, 6.709]], "Si": [[7.264, 6.93, 4.261], [3.157, 10.442, 3.258], [7.571, 5.856, 1.36], [0.841, 4.563, 4.794], [7.759, 10.32, 0.606], [5.734, 3.303, 9.445], [9.973, 7.025, 8.037], [4.504, 7.831, 3.74], [2.319, 5.774, 8.705], [10.124, 2.058, 0.72], [8.685, 1.587, 4.03], [0.118, 9.887, 3.699], [8.959, 9.816, 8.521], [4.539, 5.425, 4.407], [5.04, 9.221, 1.132], [7.735, 1.968, 9.721], [5.09, 5.644, 10.115], [9.031, 8.728, 5.877], [8.613, 4.355, 5.343], [1.128, 1.921, 3.086], [1.424, 3.118, 7.191], [4.599, 4.599, 7.354], [7.676, 4.741, 8.191], [8.611, 8.377, 2.813], [5.48, 3.735, 1.884], [8.815, 2.208, 6.959], [4.404, 2.393, 3.717]]}}, "notes_on_the_results": {"known_limit": "Over the 6 cells of amorphous Si₆₂B₂₈Ca₁₀ oxynitride with 58% N, 7 of the 72 B atoms have only two neighbours. The learned potential's fast quench often leaves such atoms, so boron's coordination here, and the properties that depend on it, needn't be a real glass's."}, "run_times": ["melt and quench on the learned potential PET-MAD-S 1.6 (with VASP's single points, to correct its pressure), 6 runs (101 to 102 atoms): 5,430 to 7,008 s each on 4 vCPUs (AMD EPYC).", "r²SCAN+rVV10 relaxation in VASP, 6 runs (101 to 102 atoms): 350 to 655 s each on 16 vCPUs (AMD EPYC, Intel Xeon).", "r²SCAN response to a field in VASP, 4 runs (101 to 102 atoms): 1,300 to 1,576 s each on 16 vCPUs (AMD EPYC, Intel Xeon).", "r²SCAN+rVV10 force constants in VASP, 4 runs (101 to 102 atoms): 438 to 609 s each on 16 vCPUs (AMD EPYC, Intel Xeon).", "r²SCAN+rVV10 elastic constants in VASP, 6 runs (101 to 102 atoms): 497 to 1,088 s each on 16 vCPUs (AMD EPYC, Intel Xeon).", "HSE06 levels in VASP, 4 runs (101 to 102 atoms): 98 to 157 s each on 16 vCPUs (AMD EPYC).", "r²SCAN optical spectrum in VASP, 4 runs (101 to 102 atoms): 353 to 1,262 s each on 16 vCPUs (AMD EPYC, Intel Xeon)."]}